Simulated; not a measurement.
{"formula": "Ba2HfO2S2", "space_group": "I4/mmm", "property": "relaxed structure and formation energy", "method": {"name": "r²SCAN", "program": "dft", "known_error": "On compounds other than oxides and halides in our tests, it missed measured formation enthalpies by 0.06 eV per atom and volumes by 1.6% on average. Its competing phases and elements may have used any of our builds. Put on one zero, their energies agreed within 0.13 meV per atom in nine of ten, but about one magnetic run in fifty ended in another state."}, "notes": ["A learned potential took the relaxation's first steps, and DFT finished it. No distortion of lower symmetry was looked for, except any that an order of spins or orbitals brings, so the crystal may be unstable against one.", "The values with spin–orbit coupling rest on a further run, with no atom moved. All the others leave it out.", "The hull is built from a list of measured and predicted phases of these elements, in the same method. Most of those were relaxed by a learned potential and then loosely by DFT, which in a few left the potential's cell as it was.", "In our tests the cohesive energies of 22 transition metals missed by 0.4 eV per atom on average, and a compound carries its elements' errors in proportion.", "Our list of phases has no other structure of this formula, so none was compared.", "The gap in r²SCAN is typically 20 to 30% too narrow, by our tests.", "With spin–orbit coupling a gap in r²SCAN is usually too narrow, so it needn't be nearer the real one than the gap without."], "values": {"formation_energy_eV_per_atom": -2.93, "energy_above_hull_meV_per_atom": 87, "cohesive_energy_eV_per_atom": 6.08, "band_gap_eV": 2.96, "gap_is_direct": false, "least_direct_gap_eV": 2.99, "density_g_per_cm3": 6.2, "volume_Å3_per_atom": 21.0, "magnetic_order": "none", "formation_energy_with_spin_orbit_eV_per_atom": -2.928, "band_gap_with_spin_orbit_eV": 2.85, "least_direct_gap_with_spin_orbit_eV": 2.85, "dimensions_of_bonding": 3, "is_polar": false, "nearest_neighbours_Å": {"Hf–O": 2.16, "Hf–S": 2.57, "Ba–O": 3.0}, "neighbours": {"Ba": "4 O at 3.00 Å and 5 S (4 at 3.09 and 1 at 3.25 Å)", "Hf": "4 O at 2.16 Å and 2 S at 2.57 Å [HfO₄S₂ octahedron]", "O": "2 Hf at 2.16 Å (180° apart) and 4 Ba at 3.00 Å", "S": "1 Hf at 2.57 Å and 5 Ba (4 at 3.09 and 1 at 3.25 Å)"}, "shortest_distances_of_other_pairs_Å": {"Ba–Hf": 3.69}, "lowest_mixture_of_other_formulas": [{"formula": "BaS", "space_group": "Fm-3m", "share_of_atoms": 0.571, "formation_energy_eV_per_atom": -2.428, "structure_is_from": "the Materials Project"}, {"formula": "HfO2", "space_group": "P2_1/c", "share_of_atoms": 0.429, "formation_energy_eV_per_atom": -3.802, "structure_is_from": "the Materials Project"}], "energy_above_that_mixture_meV_per_atom": 87}, "structure": {"cell": {"a": 4.314, "c": 15.804}, "sites": [["Ba", "4e", 0, 0, 0.3682], ["Hf", "2a", 0, 0, 0], ["O", "4c", 0, 0.5, 0], ["S", "4e", 0, 0, 0.1627]], "relaxed_in": "r²SCAN", "before_relaxation": {"source": "a calculated one from the Alexandria database", "space_group": "I4/mmm", "cell": {"a": 4.334, "c": 15.951}, "sites": [["Ba", "4e", 0, 0, 0.3675], ["Hf", "2a", 0, 0, 0], ["O", "4c", 0, 0.5, 0], ["S", "4e", 0, 0, 0.1622]]}}, "notes_on_the_results": {"notes": ["Through its 4 O and 5 S, Ba shares faces with 5 Ba and 4 Hf, edges with 4 Ba, and corners with 8 Ba and 1 Hf. Through its 4 O and 2 S, Hf shares faces with 8 Ba, and corners with 2 Ba and 4 Hf (Hf–O–Hf 180°).", "The formation energy is relative to bcc Ba, hcp Hf, O₂ molecules and orthorhombic S₈.", "No moments survive from a start with parallel spins.", "The band gap is indirect, from Γ to a point near k = (0.07, 0.07, 0). At their nearest, the two edges' k-points lie 0.14 Å⁻¹ apart. The least direct gap lies at a point near k = (0.04, 0.04, 0). Here k is in the reciprocal axes of the conventional cell."]}, "run_times": {"relaxation_and_ground_state": ["The learned potential PET-MAD, first guess at the structure, which DFT may not use (7 atoms): 16 s on 4 vCPUs (AMD EPYC).", "r²SCAN single point, 3 runs (7 atoms): from 6 s (75 k-points) to 11 s (243 k-points) on 4 vCPUs (AMD EPYC), summing to 25 s.", "r²SCAN relaxation (7 atoms, 64 k-points, 4 steps): 7 s on 4 vCPUs (AMD EPYC).", "r²SCAN single point with band energies, 3 runs (7 atoms, 64 k-points): from 6 s (bands at 10 k-points) to 10 s (bands at 55 k-points) on 4 vCPUs (AMD EPYC), summing to 22 s.", "r²SCAN+SOC single point with band energies (7 atoms, 75 k-points, bands at 11 k-points): 13 s on 4 vCPUs (AMD EPYC).", "r²SCAN+SOC single point with band energies (7 atoms, 75 k-points, with a search for the band edges over many further k-points): 9 s on 16 vCPUs (AMD EPYC).", "Together these used 7.9 vCPU-minutes."]}}